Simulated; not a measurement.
{"material": "Ag(111) on PbWO₄(101) (scheelite structure)", "family": "metal films on oxides and halides", "design": {"metal": "Ag(111)", "substrate": "PbWO4(101)"}, "interface": "Ag(111) on PbWO₄(101) (scheelite structure)", "metal_structure": "fcc", "model": "A clean film on a clean face, at 0 K. It is strained to a common cell with at least six of its atoms to a layer, and never to a smaller one or a multiple of that, even where the two lattices match, so it usually meets the face at many different sites. The work of adhesion is the work to part them, or twice the metal's surface energy if that is less. The contact angle follows from it by the Young–Dupré equation.", "method": "r²SCAN+rVV10 with PAW at 450 eV, in the DFT code. The learned potential PET-MAD searched for the face's reconstruction and the film's placing, and DFT relaxed the lowest that it found, with the ceramic's lower half held and the film's outer layers rigid. There is no dipole correction. Each material's crystal and surface energy, and an insulator's band edges, were calculated once beforehand, and aren't among this design's timed runs.", "check_against_measurements": {"summary": "The work of adhesion was compared with published wetting, mostly read at second hand (Harding 1970, Ogino 1973, Li 1992, Gladkikh 2015, and others). Nearly all is of liquid drops, whose works were divided by 0.78, the median ratio of the liquids' measured tensions to the calculated surface energies. On 46 pairs, changes were 0.73 J/m² off, against 0.84 for predicting none, but changes of substrate alone were no better than predicting none, and Fe, Co and Ni on silica came out about 1 J/m² too low. So the least change is supported only for a change of metal. A single contact angle, fitted to all pairs, does better, at 0.60. Pairs that reacted in the laboratory were left out, though some are allowed here, such as Ti on MgO. The angle was not scored, and the height and the barrier are unchecked. Three pairs that were found later, on Y₂O₃ and BaTiO₃, were missed by 0.4 to 0.6 J/m², and leave those figures nearly as they are. Only 16 of the listed crystals were compared, so the rest are unchecked, as are films of Sb, Bi and compounds.", "properties": {"work of adhesion": {"bar": "missed, with an error in a change of 0.73 J/m² where at most 0.45 was allowed, and 73% of signs right where 80% were needed", "least_change_taken_as_resolved": "0.8 J/m²"}}, "failed": {"a work of adhesion's change between two substrates": "an error in a change of 0.68 J/m², against a bar of 0.45 and 0.60 for predicting no change"}}, "known_limit": "The work to part is the strained film's, while the metal's surface energy is the unstrained one. The contact angle, the cap on the work of adhesion and any interface energy therefore mix the two, and may be biased where the strain changes the film's area by over 5%, as it does in this cell. The size of that bias wasn't calculated.", "warnings": ["There is no Hubbard U, and no spin unless the metal is a magnet, so electrons that pass to the oxide's cations are poorly described.", "There is no spin–orbit coupling, which weakens the bonds of metallic bismuth, and lowers the conduction edge of a compound of lead or bismuth."], "work_of_adhesion_J_per_m2": 0.54, "work_to_part_J_per_m2": 0.54, "work_to_part_before_sides_relax_J_per_m2": 0.58, "work_to_part_by_PET_MAD_J_per_m2": 0.29, "given_back_as_sides_relax_J_per_m2": {"film": 0.01, "ceramic": 0.04}, "contact_angle_degrees": 125, "metal_surface_energy_J_per_m2": 1.24, "ceramic_surface_energy_mean_of_both_faces_J_per_m2": 0.5, "first_layer_above_highest_ceramic_atom_angstrom": 2.43, "first_layer_to_nearest_ceramic_atom": {"Ag–Pb": {"least_angstrom": 2.91, "mean_angstrom": 3.56, "film_atoms": 14, "film_atoms_near_the_least": 5, "near_means_within_angstrom": 0.35}, "Ag–O": {"least_angstrom": 2.5, "mean_angstrom": 3.17, "film_atoms": 14, "film_atoms_near_the_least": 3, "near_means_within_angstrom": 0.35}, "Ag–W": {"least_angstrom": 3.65, "mean_angstrom": 4.39, "film_atoms": 14, "film_atoms_near_the_least": 3, "near_means_within_angstrom": 0.35}}, "in_the_top_angstrom_of_a_cell_of_the_bare_face": "3 O and 1 Pb", "area_angstrom2": 107.3, "film_principal_strains": [0.0573, 0.0079], "angle_as_laid_between_film_shortest_in_plane_bond_and_face_shortest_repeat_degrees": 9.1, "k_mesh": [3, 3, 1], "electron_barrier_with_HSE06_edges_eV": 1.85, "ceramic_HSE06_gap_on_its_mesh_eV": 4.36, "barrier_range_over_the_middle_atoms_eV": 0.26, "barrier_definition": "The bulk's HSE06 conduction edge, lined up on the electrostatic potential at the slab's middle atoms, less the slab's r²SCAN+rVV10 Fermi level. The range is the span of those atoms' line-ups. That span is between single sites of a thin, relaxed slab, and isn't the mean's error. In 173 test designs the innermost atoms alone moved the mean by at most about 0.25 eV.", "bulk_HSE06_and_r2SCAN_edges_seconds_on_16_CPUs": 376, "crystals": ["PbWO₄ is indexed in I41/a, with a = 5.452 Å, c = 11.933 Å, as DFT relaxed it. It started from the Crystallography Open Database's entry 9009813, which PET-MAD relaxed first."], "structure_relaxed_by_PET_MAD": {"cell_angstrom": [[-9.196, -5.035, 0.0], [2.919, -10.07, 0.0], [0.0, 0.0, 29.126]], "elements": ["Pb", "Pb", "Pb", "O", "O", "O", "O", "O", "O", "O", "O", "O", "W", "W", "W", "O", "O", "O", "O", "O", "O", "W", "W", "W", "O", "O", "O", "O", "O", "O", "O", "O", "O", "Pb", "Pb", "Pb", "Pb", "Pb", "Pb", "O", "O", "O", "O", "O", "O", "O", "O", "O", "W", "W", "W", "O", "O", "O", "O", "O", "O", "W", "W", "W", "O", "O", "O", "O", "O", "O", "O", "O", "O", "Pb", "Pb", "Pb", "Ag", "Ag", "Ag", "Ag", "Ag", "Ag", "Ag", "Ag", "Ag", "Ag", "Ag", "Ag", "Ag", "Ag", "Ag", "Ag", "Ag", "Ag", "Ag", "Ag", "Ag", "Ag", "Ag", "Ag", "Ag", "Ag", "Ag", "Ag", "Ag", "Ag", "Ag", "Ag", "Ag", "Ag", "Ag", "Ag", "Ag", "Ag", "Ag", "Ag", "Ag", "Ag", "Ag", "Ag", "Ag", "Ag", "Ag", "Ag", "Ag", "Ag", "Ag", "Ag", "Ag", "Ag", "Ag", "Ag"], "positions_angstrom": [[-8.578, -5.43, 5.634], [-3.567, -10.464, 5.634], [-1.475, -5.43, 5.634], [-3.971, -6.171, 5.5], [-1.878, -1.136, 5.5], [-6.063, -11.206, 5.5], [-6.701, -6.939, 6.036], [-1.69, -11.974, 6.036], [0.403, -6.939, 6.036], [0.573, -4.142, 6.412], [-6.531, -4.142, 6.412], [-1.52, -9.177, 6.412], [-5.043, -6.912, 6.676], [-2.95, -1.877, 6.676], [-7.135, -11.947, 6.676], [-4.467, -8.626, 6.914], [-2.374, -3.591, 6.914], [-6.559, -13.661, 6.914], [0.058, -1.549, 7.589], [-4.127, -11.619, 7.589], [-2.034, -6.584, 7.589], [0.639, -3.242, 7.921], [-3.546, -13.312, 7.921], [-1.454, -8.277, 7.921], [-4.931, -6.034, 8.24], [0.08, -11.069, 8.24], [-7.024, -11.069, 8.24], [-6.93, -8.171, 8.644], [-4.838, -3.136, 8.644], [0.174, -8.171, 8.644], [-0.382, -4.162, 9.067], [-7.486, -4.162, 9.067], [-2.475, -9.197, 9.067], [-5.011, -9.726, 9.182], [-2.919, -4.692, 9.182], [2.092, -9.726, 9.182], [-6.384, -6.161, 10.357], [-1.376, -11.192, 10.369], [0.726, -6.167, 10.379], [0.238, -1.744, 10.532], [-3.952, -11.82, 10.551], [-1.862, -6.801, 10.56], [-4.527, -7.789, 10.954], [-2.438, -2.759, 10.976], [-6.616, -12.843, 11.032], [-6.487, -9.962, 11.448], [-4.403, -4.941, 11.507], [0.63, -9.932, 11.504], [-0.797, -2.635, 11.669], [-4.972, -12.694, 11.715], [-2.901, -7.673, 11.701], [-0.206, -4.312, 12.018], [-7.283, -4.297, 12.05], [-2.259, -9.336, 12.007], [-6.928, -7.341, 12.659], [-1.98, -12.4, 12.704], [0.206, -7.299, 12.719], [-6.317, -9.012, 12.954], [-4.362, -4.017, 13.032], [0.735, -8.993, 13.02], [-2.784, -6.75, 13.22], [-0.74, -1.747, 13.202], [-4.898, -11.772, 13.234], [-4.631, -8.921, 13.53], [-2.727, -3.95, 13.733], [2.369, -8.983, 13.743], [-7.299, -9.696, 14.261], [-5.43, -4.721, 14.275], [-0.362, -9.657, 14.252], [-7.963, -5.58, 13.951], [-2.926, -10.554, 13.952], [-0.885, -5.506, 13.955], [-0.397, -3.926, 16.712], [-1.974, -6.5, 16.725], [-0.46, -8.996, 16.59], [-1.847, -1.433, 16.627], [-4.989, -6.471, 16.601], [-3.538, -8.96, 16.69], [-2.008, -11.522, 16.731], [-3.38, -3.929, 16.614], [-6.568, -8.992, 16.582], [-5.046, -11.518, 16.645], [-6.451, -3.936, 16.616], [1.091, -6.482, 16.669], [-6.592, -13.988, 16.604], [-8.051, -6.481, 16.749], [-0.363, -2.201, 18.998], [-1.915, -4.733, 18.98], [-0.403, -7.266, 18.956], [1.079, -9.754, 18.923], [-4.94, -4.72, 18.926], [-3.488, -7.242, 18.982], [-1.948, -9.743, 18.96], [-3.376, -2.211, 18.956], [-6.478, -7.258, 18.941], [-5.041, -9.773, 18.946], [-3.529, -12.285, 18.975], [-8.038, -9.758, 18.96], [-6.567, -12.287, 18.956], [-7.98, -4.705, 18.955], [-0.314, -0.47, 21.273], [-1.867, -2.988, 21.273], [-0.377, -5.505, 21.273], [1.114, -8.023, 21.273], [-4.912, -2.988, 21.273], [-3.421, -5.505, 21.273], [-1.93, -8.023, 21.273], [-0.44, -10.54, 21.273], [-6.465, -5.505, 21.273], [-4.975, -8.023, 21.273], [-3.484, -10.54, 21.273], [-8.019, -8.023, 21.273], [-6.528, -10.54, 21.273], [-5.038, -13.058, 21.273], [-0.356, -3.827, 23.626], [-1.909, -6.344, 23.626], [-0.418, -8.862, 23.626], [-1.846, -1.31, 23.626], [-4.954, -6.344, 23.626], [-3.463, -8.862, 23.626], [-1.972, -11.379, 23.626], [-3.4, -3.827, 23.626], [-6.507, -8.862, 23.626], [-5.016, -11.379, 23.626], [-6.444, -3.827, 23.626], [1.135, -6.344, 23.626], [-6.57, -13.897, 23.626], [-7.998, -6.344, 23.626]]}, "structure_relaxed_by_DFT": {"cell_angstrom": [[-9.196, -5.035, 0.0], [2.919, -10.07, 0.0], [0.0, 0.0, 29.126]], "elements": ["Pb", "Pb", "Pb", "O", "O", "O", "O", "O", "O", "O", "O", "O", "W", "W", "W", "O", "O", "O", "O", "O", "O", "W", "W", "W", "O", "O", "O", "O", "O", "O", "O", "O", "O", "Pb", "Pb", "Pb", "Pb", "Pb", "Pb", "O", "O", "O", "O", "O", "O", "O", "O", "O", "W", "W", "W", "O", "O", "O", "O", "O", "O", "W", "W", "W", "O", "O", "O", "O", "O", "O", "O", "O", "O", "Pb", "Pb", "Pb", "Ag", "Ag", "Ag", "Ag", "Ag", "Ag", "Ag", "Ag", "Ag", "Ag", "Ag", "Ag", "Ag", "Ag", "Ag", "Ag", "Ag", "Ag", "Ag", "Ag", "Ag", "Ag", "Ag", "Ag", "Ag", "Ag", "Ag", "Ag", "Ag", "Ag", "Ag", "Ag", "Ag", "Ag", "Ag", "Ag", "Ag", "Ag", "Ag", "Ag", "Ag", "Ag", "Ag", "Ag", "Ag", "Ag", "Ag", "Ag", "Ag", "Ag", "Ag", "Ag", "Ag", "Ag", "Ag", "Ag"], "positions_angstrom": [[-8.578, -5.43, 5.634], [-3.567, -10.464, 5.634], [-1.475, -5.43, 5.634], [-3.971, -6.171, 5.5], [-1.878, -1.136, 5.5], [-6.063, -11.206, 5.5], [-6.701, -6.939, 6.036], [-1.69, -11.974, 6.036], [0.403, -6.939, 6.036], [0.573, -4.142, 6.412], [-6.531, -4.142, 6.412], [-1.52, -9.177, 6.412], [-5.043, -6.912, 6.676], [-2.95, -1.877, 6.676], [-7.135, -11.947, 6.676], [-4.467, -8.626, 6.914], [-2.374, -3.591, 6.914], [-6.559, -13.661, 6.914], [0.058, -1.549, 7.589], [-4.127, -11.619, 7.589], [-2.034, -6.584, 7.589], [0.639, -3.242, 7.921], [-3.546, -13.312, 7.921], [-1.454, -8.277, 7.921], [-4.931, -6.034, 8.24], [0.08, -11.069, 8.24], [-7.024, -11.069, 8.24], [-6.93, -8.171, 8.644], [-4.838, -3.136, 8.644], [0.174, -8.171, 8.644], [-0.382, -4.162, 9.067], [-7.486, -4.162, 9.067], [-2.475, -9.197, 9.067], [-5.011, -9.726, 9.182], [-2.919, -4.692, 9.182], [2.092, -9.726, 9.182], [-6.387, -6.168, 10.398], [-1.379, -11.197, 10.416], [0.716, -6.169, 10.422], [0.23, -1.726, 10.502], [-3.963, -11.793, 10.517], [-1.868, -6.777, 10.517], [-4.529, -7.804, 10.933], [-2.441, -2.769, 10.947], [-6.618, -12.847, 10.991], [-6.472, -9.986, 11.393], [-4.383, -4.957, 11.423], [0.638, -9.959, 11.429], [-0.798, -2.628, 11.647], [-4.975, -12.682, 11.685], [-2.896, -7.664, 11.669], [-0.177, -4.293, 11.981], [-7.252, -4.273, 11.999], [-2.233, -9.316, 11.977], [-6.945, -7.375, 12.631], [-1.996, -12.432, 12.67], [0.173, -7.341, 12.682], [-6.33, -9.047, 12.92], [-4.346, -4.048, 12.97], [0.736, -9.031, 12.963], [-2.806, -6.744, 13.184], [-0.755, -1.736, 13.172], [-4.916, -11.766, 13.202], [-4.653, -8.942, 13.523], [-2.711, -3.955, 13.667], [2.379, -8.98, 13.659], [-7.333, -9.762, 14.184], [-5.403, -4.81, 14.176], [-0.33, -9.748, 14.184], [-7.933, -5.556, 13.948], [-2.91, -10.551, 13.969], [-0.863, -5.504, 13.968], [-0.405, -3.93, 16.67], [-1.973, -6.488, 16.664], [-0.463, -8.972, 16.552], [-1.866, -1.431, 16.581], [-4.984, -6.462, 16.565], [-3.531, -8.967, 16.639], [-2.007, -11.532, 16.687], [-3.387, -3.929, 16.582], [-6.558, -8.982, 16.564], [-5.051, -11.508, 16.604], [-6.467, -3.925, 16.601], [1.1, -6.48, 16.626], [-6.592, -13.993, 16.568], [-8.055, -6.488, 16.705], [-0.374, -2.206, 18.924], [-1.92, -4.741, 18.911], [-0.406, -7.263, 18.889], [1.074, -9.762, 18.855], [-4.942, -4.725, 18.867], [-3.488, -7.245, 18.905], [-1.956, -9.745, 18.892], [-3.381, -2.21, 18.892], [-6.479, -7.252, 18.882], [-5.038, -9.777, 18.884], [-3.534, -12.285, 18.911], [-8.047, -9.759, 18.895], [-6.573, -12.286, 18.886], [-7.99, -4.713, 18.893], [-0.31, -0.486, 21.168], [-1.864, -3.004, 21.168], [-0.373, -5.521, 21.168], [1.117, -8.039, 21.168], [-4.909, -3.004, 21.168], [-3.418, -5.521, 21.168], [-1.927, -8.039, 21.168], [-0.436, -10.556, 21.168], [-6.462, -5.521, 21.168], [-4.971, -8.039, 21.168], [-3.481, -10.556, 21.168], [-8.016, -8.039, 21.168], [-6.525, -10.556, 21.168], [-5.034, -13.073, 21.168], [-0.352, -3.843, 23.521], [-1.906, -6.36, 23.521], [-0.415, -8.878, 23.521], [-1.843, -1.325, 23.521], [-4.95, -6.36, 23.521], [-3.46, -8.878, 23.521], [-1.969, -11.395, 23.521], [-3.397, -3.843, 23.521], [-6.504, -8.878, 23.521], [-5.013, -11.395, 23.521], [-6.441, -3.843, 23.521], [1.138, -6.36, 23.521], [-6.567, -13.912, 23.521], [-7.995, -6.36, 23.521]]}, "run_times": ["search of a film's placings with PET-MAD (128 atoms): 138 s on 16 vCPUs (AMD EPYC).", "r²SCAN+rVV10 relaxation of a slab, 5 runs (56 to 128 atoms): 92 to 589 s each on 16 vCPUs (AMD EPYC).", "r²SCAN+rVV10 levels of a slab (128 atoms): 200 s on 16 vCPUs (AMD EPYC)."]}